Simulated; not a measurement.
{"formula": "Ca2Pd4Sn3Sb", "space_group": "P-4m2", "property": "orbital make-up of the electronic states", "method": {"name": "r²SCAN, with Löwdin's projections of the states", "program": "our DFT code", "known_error": "In our tests on 61 crystals, our DFT code and VASP agreed within 0.05 eV on a centre and 1 point on a share nine times in ten, but another choice of orbitals often changes a share by 10 to 60% of itself, and typically moves a centre by 0.1 eV, or by 0.3 for an early metal's d and 0.7 for a metal's p."}, "notes": ["Our DFT code projects the states on free atoms' orbitals, made orthogonal by Löwdin's method, and our own script averages over energy, so counts and shares are approximate.", "A shell's centre is the mean energy of the middle 80% of its filled states, over all its element's atoms, and its marks are the means around their 10% and 90% points. Its count includes its share of the bonds, so a formally empty shell has one too.", "Energies are from the Fermi level, and states are counted down to −12 eV, or −17 for Sn 5s, Sn 5p, Sb 5s and Sb 5p. A shell may have gaps between its marks, so its centre is a mean and needn't be a level. Weight in a distant band can pull a mark far out, and the centre too.", "Densities of states are of both spins, and are converged to about 5%, except beside narrow peaks and in dips. Those at the Fermi level are averaged over about 0.1 eV, so beside a steep edge they take in its tail.", "The rest of the states lies in shells that aren't named, such as most elements' outer s, or in no orbital, as between the atoms. Most metals' empty p shells aren't projected on, so their neighbours' counts and shares take in part of that weight.", "The empty d shell of Ca is projected on for the shares, and not for the counts.", "The d shell of Ca is wide enough to take in part of the neighbours' states, so its weight at the Fermi level can be too high.", "These states are calculated without spin–orbit coupling, which would split Sb 5p and Sn 5p."], "structure": {"cell": {"a": 4.581, "c": 10.731}, "sites": [["Ca", "2g", 0, 0.5, 0.2427], ["Pd", "1a", 0, 0, 0], ["Pd", "1b", 0.5, 0.5, 0], ["Pd", "2g", 0, 0.5, 0.6334], ["Sn", "1c", 0.5, 0.5, 0.5], ["Sn", "2g", 0, 0.5, 0.8764], ["Sb", "1d", 0, 0, 0.5]], "relaxed_in": "r²SCAN", "starting_structure": "a calculated one from the Alexandria database"}, "values": {"filled_shells": {"Pd 4d": {"electrons_per_atom": 9.4, "centre_eV": -3.41, "lower_mark_eV": -4.7, "upper_mark_eV": -2.0}, "Sn 5s": {"electrons_per_atom": 1.5, "centre_eV": -7.6, "lower_mark_eV": -9.1, "upper_mark_eV": -2.0}, "Sn 5p": {"electrons_per_atom": 3.0, "centre_eV": -2.93, "lower_mark_eV": -5.3, "upper_mark_eV": -0.4}, "Sb 5s": {"electrons_per_atom": 1.7, "centre_eV": -9.77, "lower_mark_eV": -11.3, "upper_mark_eV": -3.0}, "Sb 5p": {"electrons_per_atom": 3.6, "centre_eV": -3.56, "lower_mark_eV": -6.6, "upper_mark_eV": -0.7}}, "states_at_the_fermi_level_per_eV_per_atom": 0.42, "mean_states_per_eV_per_atom_in_ranges_from_the_fermi_level": {"−1.5 to 0 eV": 0.48, "−0.3 to 0 eV": 0.43, "0 to 0.3 eV": 0.44, "0 to 1.5 eV": 0.39}, "shares_at_the_fermi_level_percent": {"Sn 5p": 39, "Pd 4d": 23, "Ca 3d": 16, "Sb 5p": 8, "Sn 5s": 5, "Sb 5s": 1, "the rest": 8}, "states_at_the_fermi_level_per_eV_per_atom_of_its_element": {"Ca 3d": 0.34, "Pd 4d": 0.24, "Sn 5s": 0.065, "Sn 5p": 0.55, "Sb 5s": 0.061, "Sb 5p": 0.34}}, "ground_state": {"method": "r²SCAN", "program": "our DFT code", "energy_above_hull_meV_per_atom": 65, "magnetic_order": "none"}, "notes_on_the_results": {"notes": ["Within 1.5 eV of the Fermi level the density of states, per eV and atom and averaged over about 0.1 eV, is highest (0.54) at −0.55 eV. Within 1.5 eV of the Fermi level it is lowest (0.29) at the upper end of that range."]}, "run_times": {"this_property": ["Our DFT code, r²SCAN single point with density of states, 2 runs (10 atoms, 256 k-points, 1,176-point k-mesh for the density of states): 56 to 62 s each on 16 vCPUs (Intel Xeon).", "Of these, the runs added for the analysis of the shells (methods run: r²SCAN) used 17 vCPU-minutes.", "Of these, the runs added for the analysis of the Fermi level (methods run: r²SCAN) used 15 vCPU-minutes.", "A calculation may also rest on runs that weren't added for it."]}}